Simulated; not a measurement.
{"formula": "Sr2CuTiSe5", "space_group": "Cmc2_1", "property": "band gap", "method": {"name": "HSE06, without phonons or spin–orbit coupling", "program": "dft", "known_error": "In our tests HSE06 closed several narrow gaps, of up to 0.3 eV, and an optical one of 0.75 eV. A zero can also be false where the real crystal has a lower symmetry."}, "notes": ["The calculation keeps the crystal's symmetry, so it could miss a gap that needs orbitals or charges to order, or atoms to pair."], "values": {"band_gap_eV": 0.0}, "structure": {"cell": {"a": 3.925, "b": 18.046, "c": 12.389}, "sites": [["Sr", "4a", 0, 0.1227, 0], ["Sr", "4a", 0, 0.1192, 0.3694], ["Cu", "4a", 0, 0.4288, 0.1125], ["Ti", "4a", 0, 0.198, 0.6966], ["Se", "4a", 0, 0.0565, 0.7172], ["Se", "4a", 0, 0.2939, 0.3365], ["Se", "4a", 0, 0.3005, 0.0526], ["Se", "4a", 0, 0.3418, 0.6874], ["Se", "4a", 0, 0.4981, 0.9512]], "relaxed_in": "r²SCAN", "starting_structure": "a calculated one from the Alexandria database"}, "ground_state": {"method": "r²SCAN", "program": "dft", "energy_above_hull_meV_per_atom": 79, "band_gap_eV": 0.0, "magnetic_order": "none"}, "run_times": {"this_property": ["HSE06 single point with band energies (18 atoms, 60 k-points, bands at 9 k-points): 62 s on 32 vCPUs (AMD EPYC).", "HSE06 single point (18 atoms, 60 k-points): 58 s on 32 vCPUs (AMD EPYC).", "Together these used 64 vCPU-minutes."]}}